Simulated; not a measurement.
{"title": "The residual resistivity of Mo3Si (A15) with vacancies on sites of Si, 6.2 for each 100 of all its sites, which is 25% of its Si sites", "composition, at.%": {"Si": 20.0, "Mo": 80.0}, "the perfect crystal": "Mo3Si (A15), Pm-3n (223)", "series": ["The residual resistivity of Mo3Si (A15) with vacancies on sites of Si", "The residual resistivity of Mo3Si (A15) with defects, about 6 for each 100 of all the crystal's sites", "The residual resistivity of silicides with vacancies on sites of Si, about 6 for each 100 of all the crystal's sites"], "method": "The Kubo–Greenwood formula, summed by our own script on the levels and velocities of plane-wave PAW DFT in VASP 6.6.1, in r²SCAN, PBEsol and LDA, all on structures that PBEsol relaxed at 400 eV on 2×2×2 k-points. Each method has one self-consistent run on each cell, on 8 other inequivalent k-points, at 400 eV, with a Gaussian smearing of 0.1 eV and the PBE PAW datasets Si and Mo. The runs have no spin, and no moments were tried. A periodic cell conducts perfectly by itself, so each one's conductivity, as a mean over directions, was summed with an added scattering rate η of 0.1 to 0.5 eV (a Lorentzian's half width), and fitted to 1/(ρ + aη) + cη. The result is the cells' mean ρ, and the extrapolation is our own. The atoms are at rest, so it leaves out phonons, as well as grain boundaries, surfaces, spin–orbit coupling and localisation beyond the cell.", "structures found by": "Three supercells of different shapes each had 48 Si and 144 Mo sites. In each, 12 random Si atoms were taken out. Each cell was shaken and relaxed on the learned potential PET-MAD, and PBEsol then relaxed its atoms and its cell. The disorder is frozen in, and wasn't annealed. We didn't calculate whether the crystal would hold so much, or would hold it in this form, so a real film may instead have other defects, clusters or a second phase.", "our tests": "We compared about 680 of our results with about 3 defects for each 100 sites, in PBEsol, with the dilute limit by another method and program, which they needn't match exactly. In hosts with ample carriers, about 530 defects with no spin gave a median of 0.99 times that limit, with four fifths between 0.78 and 1.22 times, and all between 0.3 and 2.5. Another 70 weak scatterers, whose limit is under 5 µΩ·cm, gave 0.8 to 2.3 times, and 34 that were run with spin 0.2 to 1.9. In semimetals and other hosts with few carriers, 46 gave 0.1 to 3.3 times. That leaves out the cases that we call unresolved and ten whose guests lay in another place, and no larger amount was compared. The functionals share these errors, so their spread is no bound on them.", "lab check": "This method narrowly passed its lab check on crystals. r²SCAN (or PBEsol, for three with moments) was off by a factor of 1.32 on average, where our limit for passing is 1.35, against the measured residual resistivities of 21 crystals with 2 to 26% of vacancies or solutes. It gave 0.6 to 1.3 times the measured value, but 3.5 times for one nitride whose perfect crystal is unstable. It put in the right order all ten pairs that differ only in amount, and whose measured values differ by over 20%. None had interstitials or exchanged atoms, and none was of NiAl, TiN, Ru, Mo, Rh or Ir.", "doubts": ["Some of these results are doubtful; see the notes after them."], "results": {"r²SCAN": {"the residual resistivity, in µΩ·cm": 45.4, "the same from each cell alone, µΩ·cm": [47.1, 41.3, 47.9], "the same from η of 0.2 to 0.6 eV, µΩ·cm": 56.3, "the same for the perfect crystal, which should give zero, µΩ·cm": 2.9, "states at the Fermi level, per eV and atom": 0.41, "the perfect crystal's states there": 0.41}, "PBEsol": {"the residual resistivity, in µΩ·cm": 45.0, "the same from each cell alone, µΩ·cm": [46.5, 42.2, 46.3], "the same from η of 0.2 to 0.6 eV, µΩ·cm": 56.7, "the same for the perfect crystal, which should give zero, µΩ·cm": 3.2, "states at the Fermi level, per eV and atom": 0.43, "the perfect crystal's states there": 0.43}, "LDA": {"the residual resistivity, in µΩ·cm": 44.7, "the same from each cell alone, µΩ·cm": [46.2, 42.2, 45.6], "the same from η of 0.2 to 0.6 eV, µΩ·cm": 56.4, "the same for the perfect crystal, which should give zero, µΩ·cm": 3.2, "states at the Fermi level, per eV and atom": 0.43, "the perfect crystal's states there": 0.43}}, "the methods' range, as % of their mean": 2, "the resistivity over the number of defects for each 100 of all the sites, µΩ·cm": {"r²SCAN": 7.3, "PBEsol": 7.2, "LDA": 7.2}, "the relaxed cells, in PBEsol": {"density, g/cm³": 9.18, "the perfect crystal's density, g/cm³": 9.2, "swelling over the perfect crystal with as many sites, % by volume (unsure by 0.5 points or more)": -2.1, "the largest principal strain of any cell against the perfect crystal, at equal volumes, % (unsure by up to 2 points)": 0.1, "rms move of the atoms from their sites, Å": 0.04, "shortest and typical distance from an atom of the first element to the nearest of the second, Å": {"Si–Si": [4.09, 4.13], "Si–Mo": [2.66, 2.68], "Mo–Mo": [2.31, 2.39]}}, "the first cell": {"vectors, Å": [[-0.001, -9.641, -9.633], [0.003, -9.643, 9.635], [-14.429, 0.002, -0.003]], "atoms, Å": [["Si", -7.22, -12.08, 2.41], ["Si", -9.61, -14.46, 0.03], ["Si", -7.24, -7.24, -2.44], ["Si", -9.62, -9.61, -4.81], ["Si", -7.2, -7.23, 2.4], ["Si", -9.62, -9.64, 0.01], ["Si", -7.21, -16.87, -2.39], ["Si", -7.22, -2.42, -2.42], ["Si", -7.17, -12.03, -7.23], ["Si", -9.59, -4.82, -0.03], ["Si", -7.2, -12.05, -2.41], ["Si", -9.59, -4.84, 4.81], ["Si", -9.61, -9.64, 9.62], ["Si", -2.4, -12.07, 2.36], ["Si", -4.8, -14.43, -0.03], ["Si", -2.38, -7.28, -2.43], ["Si", -4.79, -9.67, -4.79], ["Si", -2.42, -7.2, 2.39], ["Si", -2.41, -16.83, -2.39], ["Si", -4.84, -9.61, 4.78], ["Si", -2.41, -2.42, -2.38], ["Si", -4.84, -4.84, -4.79], ["Si", -4.8, -0.02, 0.02], ["Si", -12.02, -12.05, 2.38], ["Si", -0.01, -14.42, 0.0], ["Si", -0.01, -9.65, -4.77], ["Si", -12.02, -7.23, 2.37], ["Si", -12.02, -16.84, -2.41], ["Si", -14.4, -9.64, 4.78], ["Si", -12.02, -2.44, -2.42], ["Si", -14.4, -4.83, -4.82], ["Si", -12.06, -12.05, -7.19], ["Si", -0.04, -4.86, 0.0], ["Si", -0.04, -14.44, -4.82], ["Si", -12.02, -7.23, -7.19], ["Si", -0.01, -9.64, -9.61], ["Mo", -9.61, -12.04, 1.22], ["Mo", -9.62, -12.05, 3.65], ["Mo", -7.18, -10.83, 0.0], ["Mo", -7.21, -13.25, -0.01], ["Mo", -6.02, -14.49, 2.4], ["Mo", -8.41, -14.5, 2.44], ["Mo", -9.66, -7.2, -3.62], ["Mo", -9.64, -7.23, -1.23], ["Mo", -7.25, -6.03, -4.85], ["Mo", -7.21, -8.42, -4.84], ["Mo", -6.0, -9.64, -2.38], ["Mo", -8.43, -9.64, -2.41], ["Mo", -9.61, -7.23, 1.19], ["Mo", -9.62, -7.26, 3.62], ["Mo", -7.18, -6.02, -0.01], ["Mo", -7.18, -8.45, -0.01], ["Mo", -6.0, -9.65, 2.36], ["Mo", -8.42, -9.64, 2.44], ["Mo", -9.62, -7.26, 6.01], ["Mo", -9.62, -16.86, -1.19], ["Mo", -7.17, -6.02, 4.82], ["Mo", -7.25, -8.44, 4.81], ["Mo", -6.02, -9.64, 7.23], ["Mo", -8.43, -9.64, 7.19], ["Mo", -9.62, -12.05, 5.98], ["Mo", -9.62, -2.41, -1.23], ["Mo", -7.24, -10.84, 4.81], ["Mo", -7.24, -13.27, 4.82], ["Mo", -6.01, -4.83, -2.37], ["Mo", -8.43, -4.82, -2.45], ["Mo", -9.62, -2.41, 1.2], ["Mo", -9.61, -12.05, -6.01], ["Mo", -7.21, -1.2, 0.0], ["Mo", -7.18, -3.63, 0.0], ["Mo", -5.95, -4.82, 2.41], ["Mo", -8.38, -4.81, 2.41], ["Mo", -9.65, -12.05, -3.6], ["Mo", -9.64, -12.05, -1.21], ["Mo", -7.22, -10.85, -4.81], ["Mo", -7.18, -13.27, -4.81], ["Mo", -5.99, -14.46, -2.44], ["Mo", -8.41, -14.46, -2.4], ["Mo", -9.59, -16.88, 1.23], ["Mo", -9.58, -7.2, -6.02], ["Mo", -7.21, -15.68, 0.04], ["Mo", -7.21, -18.06, 0.04], ["Mo", -6.0, -9.59, -7.22], ["Mo", -8.4, -9.61, -7.22], ["Mo", -4.82, -12.03, 1.18], ["Mo", -4.8, -12.06, 3.6], ["Mo", -2.41, -10.82, -0.04], ["Mo", -2.41, -13.23, -0.03], ["Mo", -1.22, -14.49, 2.41], ["Mo", -3.6, -14.49, 2.42], ["Mo", -4.81, -7.24, -3.61], ["Mo", -4.81, -7.23, -1.18], ["Mo", -2.41, -6.05, -4.84], ["Mo", -2.41, -8.45, -4.85], ["Mo", -1.19, -9.69, -2.37], ["Mo", -3.6, -9.67, -2.37], ["Mo", -4.81, -7.25, 1.16], ["Mo", -4.81, -7.19, 3.61], ["Mo", -2.45, -6.03, -0.02], ["Mo", -2.4, -8.48, 0.0], ["Mo", -1.2, -9.64, 2.37], ["Mo", -3.61, -9.64, 2.37], ["Mo", -4.81, -7.2, 6.01], ["Mo", -4.8, -16.88, -1.19], ["Mo", -2.43, -5.99, 4.82], ["Mo", -2.4, -8.42, 4.81], ["Mo", -1.2, -9.64, 7.22], ["Mo", -3.6, -9.64, 7.22], ["Mo", -4.8, -12.05, 6.03], ["Mo", -4.81, -2.44, -1.18], ["Mo", -2.41, -10.84, 4.81], ["Mo", -2.4, -13.27, 4.82], ["Mo", -1.2, -4.82, -2.42], ["Mo", -3.62, -4.83, -2.39], ["Mo", -4.78, -2.45, 1.22], ["Mo", -4.78, -12.08, -6.02], ["Mo", -2.4, -1.22, 0.03], ["Mo", -2.43, -3.63, 0.03], ["Mo", -1.24, -4.8, 2.4], ["Mo", -3.63, -4.78, 2.4], ["Mo", -4.78, -12.09, -3.6], ["Mo", -4.78, -12.01, -1.21], ["Mo", -2.4, -10.89, -4.81], ["Mo", -2.45, -13.23, -4.81], ["Mo", -1.22, -14.43, -2.4], ["Mo", -3.6, -14.42, -2.43], ["Mo", -4.81, -16.86, 1.25], ["Mo", -4.81, -7.24, -6.05], ["Mo", -2.4, -15.67, 0.05], ["Mo", -2.4, -18.07, 0.03], ["Mo", -1.25, -9.64, -7.22], ["Mo", -3.57, -9.65, -7.22], ["Mo", -14.43, -12.02, 1.16], ["Mo", 0.0, -12.06, 3.59], ["Mo", -12.04, -10.84, -0.04], ["Mo", -12.01, -13.23, -0.04], ["Mo", -10.8, -14.46, 2.44], ["Mo", -13.22, -14.46, 2.4], ["Mo", -14.4, -7.23, -3.61], ["Mo", -14.4, -7.26, -1.22], ["Mo", -11.99, -6.03, -4.79], ["Mo", -12.03, -8.42, -4.79], ["Mo", -10.86, -9.65, -2.41], ["Mo", -13.21, -9.63, -2.37], ["Mo", -0.01, -7.27, 1.17], ["Mo", 0.0, -7.22, 3.6], ["Mo", -12.02, -6.05, -0.04], ["Mo", -12.05, -8.44, -0.05], ["Mo", -10.81, -9.64, 2.44], ["Mo", -13.23, -9.64, 2.36], ["Mo", 0.0, -7.23, 6.02], ["Mo", 0.0, -16.87, -1.19], ["Mo", -12.03, -6.02, 4.8], ["Mo", -11.99, -8.45, 4.81], ["Mo", -10.81, -9.64, 7.19], ["Mo", -13.21, -9.64, 7.23], ["Mo", 0.0, -12.05, 6.02], ["Mo", -14.42, -2.41, -1.19], ["Mo", -11.99, -10.84, 4.81], ["Mo", -11.99, -13.27, 4.81], ["Mo", -10.82, -4.86, -2.44], ["Mo", -13.21, -4.85, -2.4], ["Mo", -0.03, -2.42, 1.23], ["Mo", -0.04, -12.05, -6.01], ["Mo", -12.03, -1.21, 0.0], ["Mo", -12.03, -3.63, 0.01], ["Mo", -10.81, -4.82, 2.4], ["Mo", -13.24, -4.83, 2.41], ["Mo", -14.43, -12.06, -3.57], ["Mo", -14.42, -12.01, -1.24], ["Mo", -12.02, -10.86, -4.78], ["Mo", -12.02, -13.24, -4.78], ["Mo", -10.83, -14.42, -2.41], ["Mo", -13.22, -14.43, -2.41], ["Mo", -0.03, -16.86, 1.23], ["Mo", -0.04, -7.24, -6.02], ["Mo", -12.03, -15.65, 0.01], ["Mo", -12.02, -18.07, 0.0], ["Mo", -10.82, -9.64, -7.22], ["Mo", -13.25, -9.64, -7.22]]}, "notes_on_the_results": {"doubts": ["In r²SCAN, PBEsol and LDA a higher range of η moves the value by over 20%."]}, "run_times": ["relaxations with the learned potential PET-MAD, and not DFT, 4 runs (180 to 192 atoms): 21 to 28 s each on 4 vCPUs (Intel Xeon).", "PBEsol relaxation, in VASP, 7 runs (180 to 192 atoms): 295 to 1,723 s each on 32 vCPUs (AMD EPYC, Intel Xeon).", "r²SCAN single point with optical matrix elements, in VASP, 6 runs (180 to 192 atoms): 1,639 to 3,000 s each on 32 vCPUs (AMD EPYC).", "PBEsol single point with optical matrix elements, in VASP, 6 runs (180 to 192 atoms): 970 to 1,746 s each on 32 vCPUs (AMD EPYC, Intel Xeon).", "LDA single point with optical matrix elements, in VASP, 6 runs (180 to 192 atoms): 816 to 1,738 s each on 32 vCPUs (AMD EPYC, Intel Xeon)."]}